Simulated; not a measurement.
{"formula": "Bi2In3O8", "space_group": "C2/m", "property": "relaxed structure and formation energy", "method": {"name": "r²SCAN", "program": "dft", "known_error": "On oxides and halides in our tests, it missed measured formation enthalpies by 0.07 eV per atom and volumes by 1% on average. Its competing phases and elements may have used any of our builds. Put on one zero, their energies agreed within 0.13 meV per atom in nine of ten, but about one magnetic run in fifty ended in another state."}, "notes": ["A learned potential took the relaxation's first steps, and DFT finished it. No distortion of lower symmetry was looked for, except any that an order of spins or orbitals brings, so the crystal may be unstable against one.", "The values with spin–orbit coupling rest on a further run, with no atom moved and the spins started along c. All the others leave it out. In our tests on four compounds of Pb, formation energies lay 0.12 eV per atom below measured enthalpies on average without the coupling, and 0.03 below with it.", "The hull is built from a list of measured and predicted phases of these elements, in the same method. Most of those were relaxed by a learned potential and then loosely by DFT, which in a few left the potential's cell as it was.", "Without spin–orbit coupling, which lowers free atoms of Tl, Pb, Bi and Po, the cohesive energy is too high.", "The states at the Fermi level are averaged over about 0.1 eV.", "A label such as In1 counts that element's sites, in the structure's order.", "The formation energy is relative to rhombohedral Bi, tetragonal In and O₂ molecules.", "Our list of phases has no other structure of this formula, so none was compared.", "Without a U, r²SCAN can turn an insulating oxide or halide with moments into a metal.", "r²SCAN can give a metal moments that are too large, or that the real one lacks, and can choose the wrong order."], "caution": "Some of these results are doubtful; see the notes after them.", "values": {"formation_energy_eV_per_atom": -1.473, "energy_above_hull_meV_per_atom": 101, "cohesive_energy_eV_per_atom": 4.13, "band_gap_eV": 0.0, "states_at_fermi_level_per_eV_per_atom": 0.33, "unenhanced_sommerfeld_coefficient_mJ_per_K2_per_mol_of_atoms": 0.77, "density_g_per_cm3": 7.81, "volume_Å3_per_atom": 14.56, "magnetic_order": "ferromagnetic", "kind_of_order_is_decided_in_this_method": false, "net_moment_μB_per_formula_unit": 0.71, "formation_energy_with_spin_orbit_eV_per_atom": -1.397, "band_gap_with_spin_orbit_eV": 0.0, "states_at_fermi_level_with_spin_orbit_per_eV_per_atom": 0.32, "dimensions_of_bonding": 3, "is_polar": false, "nearest_neighbours_Å": {"In–O": 2.14, "Bi–O": 2.17}, "neighbours": {"Bi": "6 O at 2.17 to 2.60 Å [distorted BiO₆ trigonal prism]", "In1": "6 O at 2.18 Å [InO₆ octahedron, angles 85 to 95°]", "In2": "6 O (2 at 2.14, 2 at 2.18 and 2 at 2.20 Å) [InO₆ octahedron, angles 80 to 97°]", "O1": "3 In (1 at 2.18 and 2 at 2.20 Å) and 1 Bi at 2.41 Å", "O2": "2 In at 2.14 Å and 1 Bi at 2.17 Å", "O3": "2 In at 2.18 Å and 2 Bi at 2.24 and 2.60 Å"}, "shortest_distances_of_other_pairs_Å": {"In–In": 3.13, "Bi–In": 3.54, "Bi–Bi": 3.95}, "lowest_mixture_of_other_formulas": [{"formula": "In2O3", "space_group": "Ia-3", "share_of_atoms": 0.577, "formation_energy_eV_per_atom": -1.851, "structure_is_from": "the Materials Project"}, {"formula": "Bi4O7", "space_group": "P-1", "share_of_atoms": 0.423, "formation_energy_eV_per_atom": -1.197, "structure_is_from": "the Materials Project"}], "energy_above_that_mixture_meV_per_atom": 101}, "structure": {"cell": {"a": 11.556, "b": 6.495, "c": 5.45, "beta": 112.24}, "sites": [["Bi", "4i", 0.2865, 0, 0.835], ["In", "2a", 0, 0, 0], ["In", "4h", 0, 0.259, 0.5], ["O", "4i", 0.1056, 0, 0.4276], ["O", "4i", 0.396, 0, 0.5878], ["O", "8j", 0.1193, 0.2273, 0.9176]], "relaxed_in": "r²SCAN", "before_relaxation": {"source": "a calculated one from the Alexandria database", "space_group": "C2/m", "cell": {"a": 11.595, "b": 6.587, "c": 5.521, "beta": 111.61}, "sites": [["Bi", "4i", 0.2814, 0, 0.8359], ["In", "2a", 0, 0, 0], ["In", "4h", 0, 0.2591, 0.5], ["O", "4i", 0.1072, 0, 0.4281], ["O", "4i", 0.3983, 0, 0.5946], ["O", "8j", 0.1226, 0.2223, 0.9139]]}}, "notes_on_the_results": {"notes": ["Through its 6 O, Bi shares edges with 2 Bi and 3 In, and corners with 7 In. Through its 6 O, In1 shares edges with 2 Bi and 4 In, and corners with 6 Bi. Through its 6 O, In2 shares edges with 2 Bi and 4 In, and corners with 4 Bi.", "The magnetic order is undecided, since no order with opposed spins was tried.", "By the formula's charges, its Bi has a partly filled s shell, so in the real crystal those ions may split into two valences, and have no moments. In our tests the lowest forms of BaBiO₃, SrBiO₃ and BiO₂ had two Bi sites and no moments."]}, "run_times": {"relaxation_and_ground_state": ["The learned potential PET-MAD, first guess at the structure, which DFT may not use (13 atoms): 16 s on 4 vCPUs (Intel Xeon).", "r²SCAN single point, 4 runs (13 atoms): from 6 s (120 k-points, light settings) to 14 s (120 k-points, spin-polarised, light settings) on 4 vCPUs (AMD EPYC), summing to 40 s.", "r²SCAN single point (13 atoms, 512 k-points, spin-polarised): 16 s on 16 vCPUs (AMD EPYC).", "r²SCAN relaxation (13 atoms, 216 k-points, spin-polarised, 6 steps): 87 s on 4 vCPUs (Intel Xeon Platinum 8488C).", "r²SCAN single point with band energies (13 atoms, 512 k-points, bands at 304 k-points, spin-polarised): 4 s on one H100 GPU.", "r²SCAN single point with band energies (13 atoms, 512 k-points, bands at 20 k-points, spin-polarised): 29 s on 4 vCPUs (AMD EPYC 9R45).", "r²SCAN single point with density of states (13 atoms, 135 k-points, 1,080-point k-mesh for the density of states, spin-polarised): 60 s on 4 vCPUs (Intel Xeon 6975P-C).", "r²SCAN+SOC single point with density of states (13 atoms, 135 k-points, 1,080-point k-mesh for the density of states): 24 s on one H100 GPU.", "Together these used 20 vCPU-minutes and 28 s of an H100."]}}